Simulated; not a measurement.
{"material": "amorphous Si₆₈Mg₃₂ oxynitride with 48% N", "family": "silicate glasses and oxynitrides", "design": {"base": "Si", "second": "Mg", "second_percent": 32, "third": null, "third_percent": 0, "fourth": null, "fourth_percent": 0, "nitrogen": 48}, "nominal_atomic_percent": {"Mg": 13.59, "N": 27.62, "O": 29.92, "Si": 28.88}, "method": "The learned potential PET-MAD-S 1.6 cooled 6 melts of about 101 atoms (starting temperature 3800 to 4400 K) at 83 to 97 K/ps, with its pressure corrected to DFT's, to 45% of their starting temperature, and then to 300 K in a few ps. r²SCAN+rVV10 then relaxed each glass's atoms and volume at 0 K. Springs kept the hot anions from pairing. So fast a quench leaves more disorder than a real glass has, and the composition may really crystallise or unmix. VASP then calculated the cells in r²SCAN+rVV10 at one k-point, without spin. A cell counts as relaxed if no force is over 0.15 eV/Å. A learned potential proposes how the ions follow a strain or a field, and directions in which it slides are pinned. That can leave one cell's modulus a fifth too high. The moduli are Voigt's averages, an upper bound. Neighbours are counted within 1.32 times the cation's usual distance to its three nearest anions, and their means are over the cations. The mean bond length averages each kind of bond's median. The formation energy is from the elements' crystals and molecules, whose runs had their own cutoff and k-meshes, with no correction. The electrons' responses are plain r²SCAN's. The spectrum is of independent electrons on a finer mesh, with the empty bands raised by HSE06's shift. Tauc's line is fitted where α is 30,000 to 200,000 per cm, and no gap is given where it ends well below the cells' lowest transitions. The index is at 633 nm, from ε∞ in a finite field, with that spectrum's dispersion.", "check_against_measurements": {"summary": "Against measurements on dense films and bulk glasses of oxides and oxynitrides, this method's mean error, and its root-mean-square error in a change, were: density 1% low and 5% (45 cases); Young's modulus 18% low and 21% (29 cases); index 1% high and 3% (34 cases); dielectric constant κ 3% low and 37% (76 cases); Tauc gap 13% low and 23% (31 cases, and 1 with no value). Over amorphous materials of all sorts, they were 1% high and 2% for 50 bond lengths, and 1% high and 13% for 53 coordination numbers. No formation energy or thermal conductivity was compared.", "properties": {"density": {"bar": "met", "least_change_taken_as_resolved": "12%"}, "Young's modulus": {"bar": "missed, with an error in a change of 21% (23% among films), against a bar of 11% and 64% for predicting no change", "least_change_taken_as_resolved": "26%"}, "refractive index": {"bar": "missed, with an error in a change of 4.1% among films, against a bar of 3.5% and 19% for predicting no change", "least_change_taken_as_resolved": "7%"}, "dielectric constant κ": {"bar": "missed, with an error in a change of 37% (45% among films), against a bar of 15% and 90% for predicting no change", "least_change_taken_as_resolved": "45%"}, "Tauc gap": {"bar": "missed, with an error in a change of 23%, against a bar of 9% and 39% for predicting no change", "least_change_taken_as_resolved": "26%"}, "mean bond length": {"bar": "missed, with an error in a change of 2.7% among films, against a bar of 2% and 22% for predicting no change", "least_change_taken_as_resolved": "4%"}, "mean coordination number": {"bar": "missed, with an error in a change of 13% (15% among films), against a bar of 10% and 69% for predicting no change", "least_change_taken_as_resolved": "17%"}}}, "density_g_per_cm3": {"mean": 2.902, "standard_error": 0.03, "cells": 6}, "youngs_modulus_gpa": {"mean": 161.604, "standard_error": 5.688, "cells": 6}, "refractive_index": {"mean": 1.812, "standard_error": 0.008, "cells": 4}, "static_dielectric_constant": {"mean": 8.572, "standard_error": 0.189, "cells": 4}, "tauc_gap_ev": {"mean": 5.084, "standard_error": 0.196, "cells": 4}, "mean_coordination": {"mean": 4.283, "standard_error": 0.036, "cells": 6}, "mean_bond_length_angstrom": {"mean": 1.841, "standard_error": 0.006, "cells": 6}, "formation_energy_ev_per_atom": {"mean": -2.034, "standard_error": 0.012, "cells": 6}, "reuss_lower_bound_on_youngs_modulus_gpa": 155.163, "neighbours": {"Mg": {"N": {"number": 2.301, "median_distance_angstrom": 2.141}, "O": {"number": 2.542, "median_distance_angstrom": 2.065}}, "N": {"Mg": {"number": 1.137, "median_distance_angstrom": 2.141}, "Si": {"number": 2.387, "median_distance_angstrom": 1.725}}, "O": {"Mg": {"number": 1.166, "median_distance_angstrom": 2.065}, "Si": {"number": 1.669, "median_distance_angstrom": 1.65}}, "Si": {"N": {"number": 2.291, "median_distance_angstrom": 1.725}, "O": {"number": 1.726, "median_distance_angstrom": 1.65}}}, "spectrum": {"note": "Near and below the gap it includes the defect states that so fast a quench leaves.", "photon_energy_ev": [4.1, 4.6, 5.1, 5.6, 6.1, 6.6, 7.1, 7.6, 8.1], "epsilon_2": [0.009, 0.013, 0.047, 0.134, 0.336, 0.584, 0.994, 1.54, 2.054]}, "notes_on_the_results": {"remarks": ["HSE06's highest filled and lowest empty levels at Γ, which may be a defect's, lie 4.09, 3.99, 4.84, 3.99 eV apart in the cells. It puts the six levels on each side of the gap 0.94 eV further apart, on average, than r²SCAN does.", "Tauc's line is fitted to the cells' mean r²SCAN spectrum of independent electrons, raised by that much, where α is 30,000 to 200,000 cm⁻¹. α first reaches 10,000 cm⁻¹ at 5.25 eV and 100,000 cm⁻¹ at 6.70 eV.", "The cells' own indices are 1.793, 1.806, 1.827, 1.822, and those cells' mean density is 2.935 g/cm³."]}, "run_times": ["melt and quench on the learned potential PET-MAD-S 1.6 (with VASP's single points, to correct its pressure), 6 runs (101 to 102 atoms): 9,285 to 9,705 s each on 4 vCPUs (AMD EPYC).", "r²SCAN+rVV10 relaxation in VASP, 6 runs (101 to 102 atoms): 231 to 382 s each on 16 vCPUs (AMD EPYC).", "r²SCAN response to a field in VASP, 4 runs (101 to 102 atoms): 354 to 808 s each on 16 vCPUs (AMD EPYC, Intel Xeon).", "r²SCAN+rVV10 force constants in VASP, 4 runs (101 to 102 atoms): 341 to 593 s each on 16 vCPUs (AMD EPYC, Intel Xeon).", "r²SCAN+rVV10 elastic constants in VASP, 6 runs (101 to 102 atoms): 621 to 1,168 s each on 16 vCPUs (AMD EPYC, Intel Xeon).", "HSE06 levels in VASP, 4 runs (101 to 102 atoms): 128 to 556 s each on 16 vCPUs (AMD EPYC).", "r²SCAN optical spectrum in VASP, 4 runs (101 to 102 atoms): 387 to 975 s each on 16 vCPUs (AMD EPYC)."]}